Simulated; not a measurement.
{"formula": "LiLa2HO3", "space_group": "Immm", "property": "Seebeck coefficient against doping and temperature", "of": {"carriers": "holes"}, "method": {"name": "Boltzmann equation at a constant relaxation time, on r²SCAN's bands with spin–orbit coupling", "program": "The DFT code and BoltzTraP2 26.3.1", "known_error": "In our only tests with gaps over 1 eV in r²SCAN, on three oxides and TiCoSb, whose gaps reach 2.2 eV, it fell short of all 14 measured coefficients, typically by a third."}, "notes": ["BoltzTraP2 interpolated the bands from 229 k-points that symmetry leaves distinct, and misses further points near the edges by about 1 meV.", "Each mass is that of one parabolic band with as many holes and the same conductivity or Seebeck coefficient.", "While one sign of carrier conducts, the coefficient depends on how the relaxation time changes with energy, and not on its length. The second set of values has scattering in proportion to the density of states, which in doped crystals missed measurements by more, nearly always falling short, and sometimes had the wrong sign.", "The highest power factor is sought among the dopings of 10¹⁷ to 10²¹ per cm³ that give the coefficient the carriers' own sign, and leave the Fermi level within 0.5 eV of the gap.", "Doping only moves the Fermi level in the static crystal's bands, which is crude at 10²¹ per cm³. Phonon drag and polarons are left out, and whether the crystal can be so doped or so heated isn't calculated.", "The remaining notes are on the crystal's structure and ground state.", "The gap in r²SCAN is typically 20 to 30% too narrow, by our tests."], "caution": "Some of these results are doubtful; see the notes after them.", "values": {"net_doping_per_cm3": [1e+18, 1e+19, 1e+20, 1e+21], "seebeck_coefficient_microvolt_per_K": {"300 K": [579, 381, 183, 32], "600 K": [639, 440, 242, 62], "900 K": [674, 476, 278, 90]}, "seebeck_coefficient_with_scattering_by_density_of_states_microvolt_per_K": {"300 K": [572, 374, 178, 26], "600 K": [631, 433, 234, 50], "900 K": [662, 464, 265, 70]}, "seebeck_coefficient_by_axis_microvolt_per_K": {"a": {"300 K": [579, 380, 183, 32], "600 K": [639, 440, 242, 63], "900 K": [674, 475, 277, 90]}, "b": {"300 K": [579, 381, 184, 31], "600 K": [639, 440, 242, 61], "900 K": [673, 475, 277, 87]}, "c": {"300 K": [575, 378, 185, 55], "600 K": [660, 463, 269, 128], "900 K": [771, 577, 385, 268]}}, "conductivity_over_relaxation_time_1e18_per_ohm_m_s": {"300 K": [0.027, 0.27, 2.7, 24], "600 K": [0.026, 0.26, 2.6, 23], "900 K": [0.025, 0.25, 2.5, 22]}, "conductivity_over_relaxation_time_by_axis_1e18_per_ohm_m_s": {"a": {"300 K": [0.046, 0.46, 4.5, 40], "600 K": [0.044, 0.44, 4.3, 39], "900 K": [0.042, 0.42, 4.1, 37]}, "b": {"300 K": [0.036, 0.36, 3.5, 31], "600 K": [0.034, 0.34, 3.4, 30], "900 K": [0.033, 0.33, 3.2, 29]}, "c": {"300 K": [0.00027, 0.0027, 0.027, 0.32], "600 K": [0.00028, 0.0028, 0.028, 0.37], "900 K": [0.00034, 0.0034, 0.035, 0.54]}}, "fermi_level_below_the_valence_band_top_eV": {"300 K": [-0.12, -0.06, 0.01, 0.21], "600 K": [-0.28, -0.16, -0.03, 0.21], "900 K": [-0.45, -0.28, -0.09, 0.2]}, "conductivity_mass_in_electron_masses": {"300 K": [1.0, 1.0, 1.0, 1.2], "600 K": [1.1, 1.1, 1.1, 1.2], "900 K": [1.1, 1.1, 1.1, 1.3]}, "seebeck_mass_in_electron_masses": {"300 K": [1.9, 1.9, 1.8, 1.1], "600 K": [1.5, 1.5, 1.5, 1.1], "900 K": [1.4, 1.3, 1.3, 1.1]}, "highest_power_factor_over_relaxation_time_1e10_W_per_m_K2_s": {"300 K": 9.1, "600 K": 17, "900 K": 25}, "doping_at_that_power_factor_per_cm3": {"300 K": 1e+20, "600 K": 2e+20, "900 K": 3e+20}, "seebeck_coefficient_at_that_power_factor_microvolt_per_K": {"300 K": 170, "600 K": 171, "900 K": 173}, "gap_of_these_bands_eV": 2.37}, "structure": {"cell": {"a": 3.569, "b": 3.77, "c": 12.906}, "sites": [["Li", "2a", 0, 0, 0], ["La", "4i", 0, 0, 0.3636], ["O", "2d", 0.5, 0, 0.5], ["O", "4i", 0, 0, 0.1768], ["H", "2b", 0, 0.5, 0.5]], "relaxed_in": "r²SCAN", "starting_structure": "a calculated one from the Materials Project"}, "ground_state": {"method": "r²SCAN", "program": "dft", "energy_above_hull_meV_per_atom": 0, "magnetic_order": "none"}, "notes_on_the_results": {"notes": ["The bands have a gap of 2.37 eV, against a gap of 2.36 eV without spin–orbit coupling. r²SCAN puts empty f bands too low and filled ones too high, so these results would be unreliable if the narrow f bands of La lay near a band edge, which this calculation doesn't tell.", "Within 0.3 eV of their top, the valence bands have maxima at the zone-boundary point k = (0, 0.5, 0.5) (one valley). Here k is in the reciprocal axes of the conventional cell. Valleys with a barrier of under 15 meV between them count as one.", "The values without an axis are for grains of all orientations side by side. It can conduct under 5% as well along c as it does at best, so the coefficient there is of little use."]}, "run_times": {"this_property": ["r²SCAN+SOC single point with band energies, 2 runs (7 atoms, 100 k-points): 7 s (bands at 148 k-points) and 10 s (bands at 93 k-points) on 16 vCPUs (AMD EPYC).", "r²SCAN+SOC single point with band energies (7 atoms, 100 k-points, bands at 28 k-points): 14 s on 4 vCPUs (Intel Xeon).", "BoltzTraP2, band interpolation and Boltzmann transport (7 atoms, 4 bands, 229 irreducible k-points): 5 s on 4 vCPUs (AMD EPYC).", "BoltzTraP2, band interpolation and search for valleys (7 atoms, 4 bands, 229 irreducible k-points): 3 s on 4 vCPUs (AMD EPYC).", "Together these used 6.0 vCPU-minutes."]}}